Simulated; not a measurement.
{"formula": "HfTiRh2Bi2", "space_group": "Pm", "property": "spin–orbit splittings at the band edges", "method": {"name": "r²SCAN with spin–orbit coupling", "program": "dft", "known_error": "In our tests on 11 semiconductors with no atom heavier than tellurium, r²SCAN's split-off energies were typically 5% under the measured ones (in Carrier and Wei, arXiv:cond-mat/0403409), while its gaps are usually too narrow, and its spin splittings have had only one test against measurement (Sakano et al., arXiv:1205.3005)."}, "notes": ["The bands, and so the gap, were made self-consistent with spin–orbit coupling, with no atom moved.", "Coordinates of k are in the reciprocal axes of the conventional cell."], "caution": "The crystal's structure or ground state is in some doubt; see the notes after the results.", "values": {"r²SCAN_gap_without_the_coupling_eV": 0.98, "r²SCAN_gap_with_the_coupling_eV": 0.93, "valence_top_at": "Γ", "conduction_bottom_at": "zone-boundary point k = (0, 0.5, 0.5)", "valence_spin_splitting_meV": 0, "conduction_spin_splitting_meV": 0, "conduction_spin_splitting_coefficient_α_eV_Å": 0.06}, "structure": {"cell": {"a": 8.918, "b": 4.463, "c": 13.377, "beta": 109.47}, "sites": [["Hf", "1a", 0, 0, 0], ["Hf", "1a", 0.2506, 0, 0.499], ["Hf", "1a", 0.5012, 0, 0.0003], ["Hf", "1b", 0.1246, 0.5, 0.7489], ["Ti", "1a", 0.7486, 0, 0.4974], ["Ti", "1b", 0.3764, 0.5, 0.2503], ["Ti", "1b", 0.6246, 0.5, 0.7473], ["Ti", "1b", 0.8748, 0.5, 0.2498], ["Rh", "1a", 0.1866, 0, 0.8745], ["Rh", "1a", 0.4396, 0, 0.3728], ["Rh", "1a", 0.6879, 0, 0.8722], ["Rh", "1a", 0.9347, 0, 0.3737], ["Rh", "1b", 0.063, 0.5, 0.1281], ["Rh", "1b", 0.3159, 0.5, 0.6241], ["Rh", "1b", 0.566, 0.5, 0.1277], ["Rh", "1b", 0.8088, 0.5, 0.6217], ["Bi", "1a", 0.1257, 0, 0.251], ["Bi", "1a", 0.3782, 0, 0.7493], ["Bi", "1a", 0.6263, 0, 0.2507], ["Bi", "1a", 0.8702, 0, 0.7455], ["Bi", "1b", 0.2518, 0.5, 0.0031], ["Bi", "1b", 0.502, 0.5, 0.4968], ["Bi", "1b", 0.7503, 0.5, 0.999], ["Bi", "1b", 0.9963, 0.5, 0.4975]], "relaxed_in": "r²SCAN", "starting_structure": "a calculated one from the Open Quantum Materials Database"}, "ground_state": {"method": "r²SCAN", "program": "dft", "energy_above_hull_meV_per_atom": 6, "magnetic_order": "none"}, "notes_on_the_results": {"notes": ["Without the coupling, the valence edge at Γ has three levels within 3.8 meV. With it, the second pair of levels there lies 2.0 meV lower than the first, and the third 212 meV lower. The closest fit to one threefold level has a split-off energy of 211 meV. That doesn't count as a value, since without the coupling another level lies 496 meV lower, and the coupling here may be strong enough to mingle the two.", "Without the coupling, the conduction edge isn't a threefold level that lies clear of the other bands, so it gets no split-off energy.", "Spins at the valence edge: the band's two branches lie within 1 meV of each other. At Γ the level is fourfold, or nearly, so no one linear coefficient describes it. In the directions that were tried, a step of 0.004 Å⁻¹ parts the two levels nearest the gap as an α of up to 0.06 eV Å would, which doesn't count.", "Spins at the conduction edge: the band's two branches lie within 1 meV of each other. Near the zone-boundary point k = (0, 0.5, 0.5) they part by 2αk, with a linear coefficient α of 0.06 eV Å across [1 0 −3] and next to nothing along it. The spins turn the opposite way to k as k goes round the point, in Dresselhaus's pattern. Their component along any one axis makes up at most 54% of their squared length, with each direction of k weighted by its splitting squared. Rashba's pattern makes up 3% of the spins' squared length, with the same weights.", "The remaining notes are on the crystal's structure and ground state.", "Spin–orbit coupling narrows the gap in r²SCAN little, if at all. In our tests on such compounds of Pb, Bi or Po, that gap was typically 20 to 30% narrower than HSE06's, which may itself be too wide."]}, "run_times": {"this_property": ["r²SCAN+SOC single point with band energies (24 atoms, 30 k-points, with a search for the band edges over many further k-points): 6.2 min on 16 vCPUs (AMD EPYC)."]}}